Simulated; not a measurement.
{"formula": "Ga7AlAs8", "space_group": "F-43m", "property": "point defect", "of": {"defect": "Ga on Al's site"}, "method": {"name": "DD-RSH-CAM supercell at one k-point, with the atoms relaxed from where r²SCAN left them after a search in PBEsol, and corrected for its size, with r²SCAN's changes of energy in a larger supercell of 128 atoms", "program": "VASP 6.6.1, with our DFT code for the band gap and the permittivities, and pydefect 0.10.1 for the correction", "known_error": "This sort of defect wasn't checked systematically, but donors' levels deeper than 0.1 eV were 0.4 eV from measured ones on average, and anion vacancies' 0.2 eV; those tests had no larger supercell and no relaxation in the hybrid."}, "notes": ["Charges from +2 to −2 were calculated, in a supercell of 64 atoms whose images lie 11.3 Å apart. There, at one mean-value k-point, away from Γ, VASP relaxed twelve defect structures with PBEsol, and then, with r²SCAN, the best at each charge that the defect held. A relaxation stops, often at its first step in the second functional, once it is predicted to gain under 4 meV more in the first or 8 meV in the second, and that gain is counted. One that runs out of steps may have up to 50 meV left. The size correction (after Kumagai and Oba) uses a static permittivity of 13.1.", "An electron that might trap itself beside it wasn't sought. Only the nearest neighbours are listed, so longer bonds may be left out."], "structure": {"cell": {"a": 11.337}, "sites": [["Ga", "4a", 0, 0, 0], ["Ga", "24g", 0.0002, 0.25, 0.25], ["Al", "4b", 0.5, 0.5, 0.5], ["As", "16e", 0.3751, 0.3751, 0.3751], ["As", "16e", 0.875, 0.875, 0.875]], "relaxed_in": "r²SCAN", "starting_structure": "an ordered model of a disordered alloy, made by putting other elements into a structure from the Materials Project or the Crystallography Open Database and relaxing it with the learned potential PET-OMat"}, "values": {"host_band_gap_eV": 1.64, "stable_charges": [0], "transition_levels": []}, "ground_state": {"method": "r²SCAN", "program": "our DFT code", "energy_above_hull_meV_per_atom": 1, "magnetic_order": "none"}, "notes_on_the_results": {"notes": ["VASP then relaxed the perfect cell and one of the defect's structures in DD-RSH-CAM, on the same lattice. The perfect cell's atoms moved by up to 0.01 Å, which gained 0.01 eV, and the defect's structures were given the same moves beforehand. The valence-band top is the perfect cell's highest level, moved by r²SCAN's step from its k-point to the true top, and the gap of 1.6 eV is DD-RSH-CAM's by our DFT code. DD-RSH-CAM's share of exact exchange falls from 100% at short range to 9% at long range, which is the inverse of the crystal's electronic permittivity, and is half way between at 0.4 Å.", "With r²SCAN, VASP also relaxed the states that are stable or nearly so in a larger supercell, of 128 atoms whose images lie 16.0 Å apart, and corrected them likewise. That changed their energies by 0.00 eV at 0. DD-RSH-CAM wasn't run in that cell, and its energies at those charges are given the same changes.", "The defect is neutral at every Fermi level, with no level found in the gap. No positive state was found to be stable in the gap. No negative state was found to be stable in the gap.", "Counting from the valence-band top, the study from r²SCAN's energies, in HSE06's gap of 1.5 eV, has no level in the gap.", "At a charge of 0, it has 4 As at 2.45 Å, where Al had 4 As at 2.44 Å.", "The defect's own relaxation in DD-RSH-CAM gained 0.00 eV at 0.", "The remaining notes are on the crystal's structure and ground state.", "At its size, the gap in r²SCAN is typically 20 to 40% too narrow, by our tests, and can be under half the real one."]}, "run_times": {"this_property": ["Our DFT code, r²SCAN DFPT permittivity and Born charges with their ground state (16 atoms, 4×4×4 k-mesh, 7×7×7 k-mesh for the density and further k-points of its own for the field's response): 45 s on 16 vCPUs (AMD EPYC).", "Our DFT code, RPA@r²SCAN dielectric matrix at one q-point with its ground state (16 atoms, 1 k-point, 1,520 empty bands, 150 eV screening cutoff): 27 s on 16 vCPUs (AMD EPYC).", "Our DFT code, DD-RSH-CAM single point (16 atoms, 4×4×4 k-mesh): 66 s on 16 vCPUs (AMD EPYC).", "Our DFT code, r²SCAN single point (16 atoms, 3×3×3 k-mesh): 10 s on 4 vCPUs (AMD EPYC).", "Our DFT code, HSE06 single point (16 atoms, 4×4×4 k-mesh): 46 s on 16 vCPUs (AMD EPYC).", "Our DFT code, r²SCAN single point with band energies (16 atoms, 4×4×4 k-mesh, bands at 4 k-points): 15 s on 4 vCPUs (AMD EPYC).", "Our DFT code, r²SCAN DFPT Γ-point phonons, permittivity and Born charges with their ground state (16 atoms, 4×4×4 k-mesh, 7×7×7 k-mesh for the density and further k-points of its own for the field's response): 89 s on 16 vCPUs (AMD EPYC).", "pydefect, finite-size charge corrections, 11 runs: 2 to 4 s each on 4 vCPUs, summing to 29 s.", "Its runs, timed or not, include those on the perfect crystal, and the semilocal search for the defect's structures."]}}